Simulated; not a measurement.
{"formula": "V3Sb(PO4)4", "space_group": "Pm", "property": "electric field gradients and quadrupole couplings", "method": {"name": "r²SCAN+U (U = 1 eV on V)", "program": "dft", "known_error": "In our tests on 74 crystals, none a known magnet or with a U, 83 quadrupole couplings lay typically 10% from the measured ones, but small ones can be far off, and in four salts with nearly degenerate d orbitals Fe's Mössbauer splittings were mostly 1.6 to 3 times too large."}, "notes": ["The gradients are for atoms at rest. Vzz is the tensor's principal value of largest size. A coupling is the size of eQVzz/h, for the isotope's tabulated quadrupole moment Q (Stone, IAEA, INDC(NDS)-0833, 2021). A site's number counts its element's sites in the structure's order.", "Spin–orbit coupling is left out, which can move the gradients at and beside Sb. In our tests it moved some heavy elements' by next to nothing, and Bi's in Bi₂Se₃ by over half.", "The gradients are those of the magnetic state, whose order, uneven filling of the orbitals or slight distortion can give a site a gradient or an asymmetry that the structure's symmetry forbids. Where it makes a site's atoms differ, the largest is given. An NQR line leaves out the hyperfine field of that order, which would split it.", "The remaining notes are on the crystal's structure and ground state.", "In our tests on oxides, the gap in r²SCAN with a U missed measured ones by 0.5 eV on average, and was about as often too wide as too narrow.", "r²SCAN+U can choose the wrong magnetic order, or give one to a crystal that really has none."], "caution": "Some of these results are doubtful; see the notes after them.", "values": {"sites": {"V1": {"Vzz_1e21_V_per_m2": -5.79, "asymmetry": 0.28, "isotope": "51V", "quadrupole_coupling_size_MHz": 7.28, "highest_NQR_line_MHz": 1.55}, "V2": {"Vzz_1e21_V_per_m2": -9.89, "asymmetry": 0.9, "isotope": "51V", "quadrupole_coupling_size_MHz": 12.4, "highest_NQR_line_MHz": 2.43}, "V3": {"Vzz_1e21_V_per_m2": 6.88, "asymmetry": 0.51, "isotope": "51V", "quadrupole_coupling_size_MHz": 8.65, "highest_NQR_line_MHz": 1.8}, "Sb": {"Vzz_1e21_V_per_m2": -10.6, "asymmetry": 0.53, "Vzz_axis": "at 24° to its shortest bond (to O)", "isotope": "121Sb", "quadrupole_coupling_size_MHz": 139, "highest_NQR_line_MHz": 39.6}, "P1": {"Vzz_1e21_V_per_m2": -2.76, "asymmetry": 0.83}, "P2": {"Vzz_1e21_V_per_m2": -3.58, "asymmetry": 0.9}, "P3": {"Vzz_1e21_V_per_m2": -2.63, "asymmetry": 0.91}, "P4": {"Vzz_1e21_V_per_m2": -2.26, "asymmetry": 0.26}, "O1": {"Vzz_1e21_V_per_m2": 10.0, "asymmetry": 0.24, "isotope": "17O", "quadrupole_coupling_size_MHz": 6.21, "highest_NQR_line_MHz": 1.84}, "O2": {"Vzz_1e21_V_per_m2": 10.0, "asymmetry": 0.4, "isotope": "17O", "quadrupole_coupling_size_MHz": 6.21, "highest_NQR_line_MHz": 1.81}, "O3": {"Vzz_1e21_V_per_m2": 10.1, "asymmetry": 0.15, "isotope": "17O", "quadrupole_coupling_size_MHz": 6.24, "highest_NQR_line_MHz": 1.87}, "O4": {"Vzz_1e21_V_per_m2": 10.7, "asymmetry": 0.05, "isotope": "17O", "quadrupole_coupling_size_MHz": 6.65, "highest_NQR_line_MHz": 1.99}, "O5": {"Vzz_1e21_V_per_m2": 9.06, "asymmetry": 0.07, "isotope": "17O", "quadrupole_coupling_size_MHz": 5.61, "highest_NQR_line_MHz": 1.68}, "O6": {"Vzz_1e21_V_per_m2": 9.08, "asymmetry": 0.41, "isotope": "17O", "quadrupole_coupling_size_MHz": 5.62, "highest_NQR_line_MHz": 1.64}, "O7": {"Vzz_1e21_V_per_m2": 9.67, "asymmetry": 0.48, "isotope": "17O", "quadrupole_coupling_size_MHz": 5.99, "highest_NQR_line_MHz": 1.72}, "O8": {"Vzz_1e21_V_per_m2": 8.95, "asymmetry": 0.36, "isotope": "17O", "quadrupole_coupling_size_MHz": 5.54, "highest_NQR_line_MHz": 1.62}, "O9": {"Vzz_1e21_V_per_m2": -7.95, "asymmetry": 0.83, "isotope": "17O", "quadrupole_coupling_size_MHz": 4.92, "highest_NQR_line_MHz": 1.34}, "O10": {"Vzz_1e21_V_per_m2": 8.82, "asymmetry": 0.31, "isotope": "17O", "quadrupole_coupling_size_MHz": 5.46, "highest_NQR_line_MHz": 1.61}, "O11": {"Vzz_1e21_V_per_m2": -8.82, "asymmetry": 0.76, "isotope": "17O", "quadrupole_coupling_size_MHz": 5.46, "highest_NQR_line_MHz": 1.5}, "O12": {"Vzz_1e21_V_per_m2": -7.74, "asymmetry": 1.0, "isotope": "17O", "quadrupole_coupling_size_MHz": 4.79, "highest_NQR_line_MHz": 1.27}}}, "structure": {"cell": {"a": 4.932, "b": 5.811, "c": 10.442, "beta": 85.66}, "sites": [["V", "1a", 0, 0, 0], ["V", "1a", 0.4346, 0, 0.5299], ["V", "1b", 0.508, 0.5, 0.9619], ["Sb", "1b", 0.9578, 0.5, 0.4566], ["P", "1a", 0.5883, 0, 0.8315], ["P", "1a", 0.8806, 0, 0.3366], ["P", "1b", 0.0489, 0.5, 0.1178], ["P", "1b", 0.4065, 0.5, 0.659], ["O", "1a", 0.1632, 0, 0.3834], ["O", "1a", 0.2815, 0, 0.8608], ["O", "1a", 0.6608, 0, 0.6883], ["O", "1a", 0.8667, 0, 0.1926], ["O", "1b", 0.0998, 0.5, 0.2573], ["O", "1b", 0.3388, 0.5, 0.8015], ["O", "1b", 0.7122, 0.5, 0.6268], ["O", "1b", 0.7494, 0.5, 0.0975], ["O", "2c", 0.2048, 0.2952, 0.0476], ["O", "2c", 0.278, 0.2871, 0.5953], ["O", "2c", 0.7067, 0.2027, 0.4056], ["O", "2c", 0.7266, 0.2032, 0.9033]], "relaxed_in": "r²SCAN+U (U = 1 eV on V)", "starting_structure": "a calculated one from the Materials Project"}, "ground_state": {"method": "r²SCAN+U", "program": "dft", "energy_above_hull_meV_per_atom": 86, "magnetic_order": "ferromagnetic", "kind_of_order_is_decided_in_this_method": false}, "notes_on_the_results": {"notes": ["By Löwdin's projections, Sb's p orbital along the axis of Vzz holds 0.53 electrons, and the two across it 0.50 each on average. These counts move charge from anions to cations, so they compare only between sites with like neighbours, and to about 0.03 electron. In our tests an imbalance of under 0.2 electron followed the gradient poorly.", "Where the asymmetry is near 1, Vzz's sign and axis say little.", "The remaining notes are on the crystal's structure and ground state.", "The magnetic order is undecided, since the lowest states are too close to rank with confidence.", "The electrons with a U may settle in several states, and this is the lowest that a search found in this cell."]}, "run_times": {"this_property": ["r²SCAN+U single point with electric field gradients (24 atoms, 128 k-points, spin-polarised): 55 s on 16 vCPUs (AMD EPYC).", "r²SCAN+U single point (24 atoms, 128 k-points, spin-polarised): 56 s on 16 vCPUs (AMD EPYC).", "Together these used 30 vCPU-minutes."]}}